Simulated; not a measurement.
{"formula": "Sb2O5", "space_group": "C2/c", "property": "relaxed structure and ground state", "method": {"name": "r²SCAN0", "program": "dft", "in_general": "The crystal is relaxed with density functional theory in a plane-wave PAW code, using r²SCAN0, a hybrid of r²SCAN with a quarter of exact exchange, with spin. DFT starts from a learned potential's guess (PET-MAD or PET-OMat) where that lies near the starting structure, and from the starting structure too where the guess goes far. A few collinear magnetic orders are tried wherever a moment survives, and the relaxation keeps the starting symmetry unless such an order lowers it. All this is at 0 K, for perfectly ordered crystals, without zero-point energy, spin–orbit coupling, a Hubbard U or long-range dispersion forces. Here r²SCAN relaxes each crystal first and searches its magnetic orders. r²SCAN0 then relaxes it again on a coarser k-mesh, and its energy is corrected to the usual mesh by the change that r²SCAN shows between the two. In HSE06, where we tested it, that leaves an error of about 2 meV per atom in an insulator, and up to 20 in a metal. Where both functionals give a crystal no moments and a gap of over 0.15 eV, and r²SCAN shows that the coarser mesh displaces its structure, that is corrected in the same way.", "caveats": ["Here k is in the reciprocal axes of the conventional cell. r²SCAN0 is meant for wide gaps. In our tests, those that it put under 5 eV were 0.8 eV too wide on average.", "This is the usual monoclinic Sb₂O₅. An early report has it as cubic."]}, "values": {"volume_Å3_per_atom": 11.2, "density_g_per_cm3": 6.85, "formation_energy_eV_per_atom": -1.407, "band_gap_eV": 3.83, "least_direct_gap_eV": 3.85, "magnetic_order": "none"}, "structure": {"cell": {"a": 12.586, "b": 4.751, "c": 5.402, "beta": 103.82}, "sites": [["Sb", "8f", 0.1383, 0.2426, 0.2804], ["O", "4e", 0, 0.417, 0.25], ["O", "8f", 0.1046, 0.0821, 0.9536], ["O", "8f", 0.2029, 0.4216, 0.6231]], "relaxed_in": "r²SCAN0", "starting_structure": "a measured one from the Crystallography Open Database", "before_relaxation": {"space_group": "C2/c", "cell": {"a": 12.646, "b": 4.782, "c": 5.425, "beta": 103.91}, "sites": [["Sb", "8f", 0.1378, 0.2409, 0.2798], ["O", "4e", 0, 0.4194, 0.25], ["O", "8f", 0.1029, 0.0853, 0.949], ["O", "8f", 0.2029, 0.4201, 0.6248]]}}, "measured": ["Measured at an unlisted temperature: a = 12.646 Å, b = 4.782 Å, c = 5.425 Å and β = 103.91° (Jansen, Acta Crystallographica B, 1979; COD 9011205). The relaxed volume is 1.5% smaller. In the measured cell, the relaxed fractional coordinates put every atom within 0.04 Å of its measured place."], "notes_on_the_results": {"notes": ["Relaxed Sb₂O₅: space group C2/c, 14 atoms in the primitive cell, 11.20 Å³ per atom, 6.85 g/cm³", "Neighbours: Sb has 6 O at 1.88 to 2.09 Å [SbO₆ octahedron, uneven bonds, angles 77 to 96°]. O1 has 2 Sb at 1.90 Å (128° apart). O2 has 2 Sb at 1.88 and 1.90 Å (140° apart). O3 has 3 Sb (1 at 2.02, 1 at 2.06 and 1 at 2.09 Å). The shortest Sb–Sb distance is 3.22 Å.", "Formation energy: −1.407 eV per atom, from rhombohedral Sb (space group R-3m) and O₂ molecules.", "Magnetism: no moments.", "r²SCAN had relaxed the crystal to 11.53 Å³ per atom.", "Band gap (r²SCAN0): 3.83 eV, indirect, from a point near k = (0.13, 0, −0.16) to Γ. At their nearest, the two edges' k-points lie 0.19 Å⁻¹ apart. The least direct gap is 3.85 eV, at Γ. On this structure r²SCAN's gap is 1.67 eV, and its least direct gap is 1.71 eV. Here k is in the reciprocal axes of the conventional cell. r²SCAN0 is meant for wide gaps. In our tests, those that it put under 5 eV were 0.8 eV too wide on average."]}, "run_times": {"this_calculation": ["r²SCAN single point, 3 runs (14 atoms): from 5 s (36 k-points) to 16 s (240 k-points) on 4 vCPUs (AMD EPYC), summing to 32 s.", "r²SCAN single point (14 atoms, 288 k-points): 13 s on 16 vCPUs (Intel Xeon).", "r²SCAN relaxation (14 atoms, 60 k-points, 7 steps): 8 s on 16 vCPUs (AMD EPYC).", "r²SCAN0 relaxation (14 atoms, 36 k-points, 7 steps): 46 s on 16 vCPUs (AMD EPYC).", "r²SCAN single point with band energies (14 atoms, 60 k-points, bands at 135 k-points): 7 s on 16 vCPUs (Intel Xeon).", "r²SCAN single point with band energies, 2 runs (14 atoms, 60 k-points): 5 s (bands at 15 k-points) and 5 s (bands at 10 k-points) on 4 vCPUs (AMD EPYC).", "r²SCAN0 single point with band energies (14 atoms, 60 k-points, bands at 2 k-points): 28 s on 16 vCPUs (Intel Xeon).", "Together these used 30 vCPU-minutes."]}}